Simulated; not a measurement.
{"formula": "Hf2ZrCu", "space_group": "P4/mmm", "property": "plasma frequency and Fermi velocity", "method": {"name": "r²SCAN", "program": "The DFT code and BoltzTraP2 26.3.1", "known_error": "In our tests on 28 metals, its plasma frequencies missed the measured ones by 13% in the median and were mostly too high, most of all in the magnets Fe and FeSn, at 1.7 and 2.6 times the measured."}, "notes": ["BoltzTraP2 interpolated the bands from 594 irreducible k-points. The sums over the Fermi surface are at 300 K, without spin–orbit coupling. The plasma frequency is Drude's, unscreened. All electrons are taken to have one mean free path λ, which isn't calculated. Correlations that make electrons heavier are left out."], "structure": {"cell": {"a": 3.17, "c": 7.833}, "sites": [["Hf", "2g", 0, 0, 0.2825], ["Zr", "1c", 0.5, 0.5, 0], ["Cu", "1d", 0.5, 0.5, 0.5]], "relaxed_in": "r²SCAN", "starting_structure": "a calculated one from the Alexandria database"}, "values": {"plasma_frequency_eV": 3.05, "rms_fermi_velocity_1e5_m_per_s": 3.39, "resistivity_times_mean_free_path_1e-16_ohm_m2": 19.1, "lowest_plasma_frequency_eV": 2.03, "highest_plasma_frequency_eV": 3.45, "resistivity_times_mean_free_path_along_best_axis_1e-16_ohm_m2": 15.1, "resistivity_times_mean_free_path_along_worst_axis_1e-16_ohm_m2": 40.7}, "ground_state": {"method": "r²SCAN", "program": "dft", "energy_above_hull_meV_per_atom": 53, "magnetic_order": "none"}, "notes_on_the_results": {"notes": ["The plasma frequency is 3.45 eV in the ab plane and 2.03 along c, with a root mean square of 3.05. On their own k-mesh, these sums have 0.61 states per eV and atom at the Fermi level.", "The resistivity times λ is 15.1 × 10⁻¹⁶ Ω m² in the ab plane and 40.7 along c, with a harmonic mean of 19.1."]}, "run_times": {"this_property": ["r²SCAN single point with band energies, 5 runs (4 atoms, 576 k-points): from 11 s (bands at 105 k-points) to 20 s (bands at 594 k-points) on 4 vCPUs (AMD EPYC), summing to 82 s.", "BoltzTraP2, band interpolation and Boltzmann transport, 3 runs (4 atoms, 5 bands): from 4 s (105 irreducible k-points) to 7 s (594 irreducible k-points) on 4 vCPUs (AMD EPYC), summing to 16 s.", "Together these used 6.5 vCPU-minutes."]}}